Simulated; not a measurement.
{"formula": "C3H10ClN3S", "space_group": "P-1", "property": "band gap", "method": {"name": "HSE06, without phonons or spin–orbit coupling, but for the values that name the coupling", "program": "dft", "known_error": "In our tests on crystals of molecules or rare-gas atoms, HSE06's gap was 2 to 4.6 eV narrower than our G₀W₀'s and 3.8 narrower than one measured band gap, though 0.3 above one edge of absorption."}, "notes": ["HSE06's band edges were sought on its k-mesh, at points where the ground state's bands lie at or near their edges, and where its own levels pointed to a narrower gap. So a place that symmetry doesn't fix is usually taken from those bands, and is only rough.", "Coordinates of k are in the reciprocal axes of the conventional cell."], "values": {"band_gap_eV": 5.87, "gap_type": "indirect", "valence_top_at": "zone-boundary point k = (0.5, −0.5, 0)", "conduction_bottom_at": "zone-boundary point k = (0, 0.5, −0.5)", "least_direct_gap_eV": 5.95, "least_direct_gap_at": "near k = (0.41, 0.22, −0.51)", "band_gap_with_spin_orbit_eV": 5.87}, "structure": {"cell": {"a": 6.231, "b": 6.228, "c": 8.998, "alpha": 90.98, "beta": 91.37, "gamma": 94.42}, "sites": [["C", "2i", 0.0413, 0.2679, 0.3845], ["C", "2i", 0.1489, 0.7705, 0.229], ["C", "2i", 0.3579, 0.8186, 0.3152], ["H", "2i", 0.0417, 0.8965, 0.2526], ["H", "2i", 0.0278, 0.7486, 0.0125], ["H", "2i", 0.0676, 0.6162, 0.2582], ["H", "2i", 0.2533, 0.9111, 0.0317], ["H", "2i", 0.2651, 0.6418, 0.031], ["H", "2i", 0.3227, 0.8456, 0.4318], ["H", "2i", 0.3756, 0.3367, 0.6107], ["H", "2i", 0.4474, 0.9623, 0.2751], ["H", "2i", 0.4164, 0.4941, 0.3332], ["H", "2i", 0.4316, 0.3751, 0.7945], ["N", "2i", 0.1783, 0.7669, 0.0654], ["N", "2i", 0.2107, 0.295, 0.4461], ["N", "2i", 0.4991, 0.3621, 0.6915], ["S", "2i", 0.189, 0.7673, 0.7049], ["Cl", "2i", 0.3142, 0.2697, 0.0243]], "relaxed_in": "r²SCAN+rVV10", "starting_structure": "a measured one from the Crystallography Open Database"}, "ground_state": {"method": "r²SCAN+rVV10", "program": "dft", "energy_above_hull_meV_per_atom": 106, "band_gap_eV": 5.0, "magnetic_order": "none"}, "notes_on_the_results": {"notes": ["Spin–orbit coupling doesn't change the gap in r²SCAN on this structure, and so is taken not to change HSE06's."]}, "run_times": {"this_property": ["HSE06 single point with band energies (36 atoms, 18 k-points, bands at 8 k-points): 13 s on 16 vCPUs (Intel Xeon 6975P-C).", "r²SCAN single point, 2 runs (36 atoms): 5 s (32 k-points) and 10 s (108 k-points) on 16 vCPUs (AMD EPYC).", "r²SCAN single point with band energies, 3 runs (36 atoms, 32 k-points): from 5 s (bands at 15 k-points) to 9 s (bands at 75 k-points) on 16 vCPUs (AMD EPYC), summing to 23 s.", "r²SCAN+SOC single point with band energies (36 atoms, 32 k-points, with a search for the band edges over many further k-points): 20 s on 16 vCPUs (AMD EPYC).", "Together these used 19 vCPU-minutes.", "Of these, the runs added for a study of the band edges with spin–orbit coupling (methods run: r²SCAN, r²SCAN+SOC) used 15 vCPU-minutes.", "A calculation may also rest on runs that weren't added for it."]}}